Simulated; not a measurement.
{"title": "On GaN(0001), with three Cl for every four top Ga atoms, one Ga atom takes 1 NH₂ in exchange for the surface's halide", "sort": "ligand exchange", "process": "A model of a step in thermal atomic layer etching. Materials and reagents are varied systematically, so this pair needn't be a known or workable etch.", "surface": "GaN(0001), with three Cl for every four top Ga atoms. The reacting atom is one of the top Ga atoms, chosen for its bonds to Cl. It starts with 3 N and 2 Cl as neighbours, of which no Cl is terminal.", "notation": "Each energy is that of its equation's right side less the left, so it's negative where energy is released. What isn't in square brackets is a gas.", "series": [{"series": "On chlorides, heavier halides and chlorinated surfaces, a metal atom takes 1 NH₂ in exchange for the surface's halide", "what_changes": "the surface", "here": "GaN(0001), with three Cl for every four top Ga atoms"}, {"series": "On GaN(0001), with three Cl for every four top Ga atoms, one Ga atom takes 1 of an anionic ligand in exchange for the surface's halide", "what_changes": "the ligand", "here": "NH₂"}, {"series": "On GaN(0001), with three Cl for every four top Ga atoms, one Ga atom takes one NH₂ after another", "what_changes": "their number", "here": 1}], "method": {"slab": "The slab was cut from the bulk crystal, with 4 bilayers, and H on three in four of the back's N atoms, which fills its bands. The lowest 2 bilayers and those H are held. For this record DFT relaxed all but the 57 held atoms of the slab's 114 (Ga₄₈N₄₈H₉Cl₉), in a periodic cell of 11.01 by 11.01 Å at 120° (1.05 nm²) that is 32.5 Å high.", "dft": "Plane-wave PAW DFT in our DFT code, with a cutoff of 570 eV (around which the plane waves fade out), a 2×2 mesh of k-points shifted from Γ by 0.5 and 0.5 of a step, Gaussian smearing of 0.02 eV and a dipole correction. Each gas is one molecule in a box, at the same cutoff. Structures were converged on r²SCAN+rVV10's own forces, to 0.03 eV/Å unless a doubt says otherwise, by our optimiser, in which a learned potential only chooses the next point. Each energy is then a single point with a search for lower electronic states, magnetic ones included. The values in HSE06-D3(BJ), rev-vdW-DF2, RPBE and ωB97M-V are such single points on r²SCAN+rVV10's structures, and not those methods' own minima or saddles. RPBE has no dispersion term, so can put a state that dispersion binds, as it does a large adsorbed molecule, far too high.", "search": "Each changed surface was searched with the potential PET-MAD-S 1.6, learned from r²SCAN without spin, with D3(BJ) added, in 144 relaxations from random starts, short hot dynamics, ligands placed anew and hops of anions. Only forms in which every ligand is whole and bonded to the reacting atom, and no other metal atom has moved by over 1.6 Å, were counted. Molecules' shapes and spins were searched with the learned potential OrbMol-v2. DFT relaxed the lowest one or few of each, and its own lowest is given. A lower form may exist."}, "known_errors": ["This sort missed our check against the temperatures at which chlorosilanes and TiCl₄ begin to etch fluoride powders, which tests only an order. Over 17 cases, the energy of an atom's whole removal from one flat face in r²SCAN+rVV10 put 28 of 38 like pairs (74%) in the measured order, where the mark was 75% and chance gives 50%. Those cases rest on seven slabs, and no other ligand or sort of surface was tested.", "A search with twice the effort and another seed led DFT to a form of one of the changed surfaces over 0.1 eV lower in 11 of 46 repeated cases (by up to 1.33 eV). Those repeats were made without any deeper search. On halides, slabs with 1.5 to 2.1 times the atoms changed 12 cases' energies by 0.076 eV on average (2.1% of their mean size), and by at most 0.22. VASP, on the same structures and where it found the same total moments, changed 26 cases' energies by 0.035 eV on average (1.3% of their mean size), and by at most 0.18. A finer k-mesh changed 24 cases' energies by 0.007 eV on average (0.2% of their mean size), and by at most 0.08.", "With two or more ligands on the atom, one search alone can miss a far lower form. ", "Molecules and crystals passed our check of the changes between like cases, against measured or tabulated enthalpies, which include the vibrations that these energies lack. r²SCAN+rVV10's mean errors, with their shares of the enthalpies' mean size, were 0.17 eV (5%) for 19 sublimations of halides, 0.10 eV (9%) for 13 gaseous dimers and adducts, 0.31 eV (33%) for 9 gas reactions that each exchange two to four F for Cl (half of it from InF₃ alone) and 0.33 eV (35%) for 4 reactions that form gaseous acetylacetonates. In the first two groups its values mostly lie above the enthalpies. On r²SCAN+rVV10's structures the four shares were 4, 8, 50 and 52% in HSE06-D3(BJ); 11, 10, 39 and 46% in rev-vdW-DF2; 43, 42, 41 and 53% in RPBE; 4, 5, 35 and 24% in ωB97M-V.", "Energies are electronic ones, extrapolated to no smearing, with no zero-point, thermal or entropy terms and no spin–orbit coupling. They hold for this slab and coverage, and the slab's size wasn't varied for this case.", "These are differences between minima. No barrier was calculated, nor any decomposition of the ligands, and each gas is the one written molecule, though some would condense or form larger ones."], "doubts": ["The slab is undoped, so the field of the crystal's spontaneous polarisation isn't screened by carriers."], "values": [{"quantity": "energy to take up the last ligand from its acid", "definition": "[the starting surface] + NH₃ → [the surface with 1 NH₂ on its Ga atom and 1 Cl fewer] + HCl", "eV": {"r²SCAN+rVV10": 0.15, "HSE06-D3(BJ)": 0.19, "rev-vdW-DF2": 0.13, "RPBE": 0.08, "ωB97M-V": 0.15}, "agreement": "The 4 methods with dispersion agree on the sign, and span 0.06 eV, or 40% of r²SCAN+rVV10's value. RPBE, without dispersion, has the same sign as r²SCAN+rVV10."}], "notes": ["With 1 NH₂, 1 of the surface's own Cl has gone to a new site, and that state's energy includes this, on which the methods can differ much."], "states": {"about": "All of these are r²SCAN+rVV10's, unless a key names another method. An atom's number is its place in the cell, and a bonded neighbour is any atom within about 1.3 times the sum of the covalent radii. A slab's gap and edges are those of the whole thin slab at its k-points, surface states and underside included, so they aren't the material's own. Those points omit Γ, so they can overstate even the slab's gap, and serve only to compare states. The dipole is the whole cell's, and is positive where its positive end is on top. Numbers differ from state to state. Positions are those of the reacting atom, its ligands and their bonded neighbours, or of the atoms around a vacancy, with the vacuum along +z.", "each": [{"state": "the starting surface", "formula": "Ga₄₈N₄₈H₉Cl₉", "bonded_neighbours_Å": {"Ga90": "N74 1.95, N78 1.97, N81 1.98, Cl111 2.58, Cl107 2.64"}, "bonds_that_tie_it_to_the_surface_Å": {"Ga90": [1.95, 1.97, 1.98, 2.58, 2.64]}, "bader_charges_e": {"Ga90": 1.68}, "gap_eV": {"r²SCAN+rVV10": 3.03, "HSE06-D3(BJ)": 3.75}, "band_edges_from_the_vacuum_eV": {"r²SCAN+rVV10": {"highest_filled": -7.92, "lowest_empty": -4.89}, "HSE06-D3(BJ)": {"highest_filled": -8.5, "lowest_empty": -4.75}}, "dipole_e_Å": -2.03, "positions_Å": "N74 3.71 -0.10 14.73; N78 3.63 3.10 14.79; N81 6.39 1.68 14.70; Ga90 4.57 1.50 15.44; Cl107 2.76 0.96 17.29; Cl111 6.00 0.35 17.26"}, {"state": "the surface with 1 NH₂ on its Ga atom and 1 Cl fewer", "formula": "Ga₄₈N₄₉H₁₁Cl₈", "other_starts_relaxed_by_dft_lie_higher_by_eV": [0.0, 0.0, 0.04], "bonded_neighbours_Å": {"Ga90": "N74 1.95, N81 1.96, N78 1.99, N114 2.02"}, "bonds_that_tie_it_to_the_surface_Å": {"Ga90": [1.95, 1.96, 1.99]}, "ligands'_bonds_to_metal_atoms_Å": ["NH₂: N114–Ga90 2.02, N114–Ga93 2.05"], "rise_from_its_starting_place_Å": -0.04, "bader_charges_e": {"Ga90": 1.69, "N114": -1.32, "sum over the ligands": -0.47}, "gap_eV": {"r²SCAN+rVV10": 3.02, "HSE06-D3(BJ)": 3.74}, "band_edges_from_the_vacuum_eV": {"r²SCAN+rVV10": {"highest_filled": -7.72, "lowest_empty": -4.7}, "HSE06-D3(BJ)": {"highest_filled": -8.3, "lowest_empty": -4.56}}, "dipole_e_Å": -1.92, "positions_Å": "N74 3.69 -0.02 14.69; N78 3.73 3.05 14.74; N81 6.51 1.65 14.62; Ga90 4.73 1.47 15.40; Ga93 7.19 0.00 15.49; N114 5.84 0.65 16.88; H115 6.27 1.40 17.44; H116 5.43 -0.01 17.53"}, {"state": "NH₃", "formula": "NH₃", "bonded_neighbours_Å": {"H1": "N2 1.01"}, "bader_charges_e": {"H1": 0.35, "N2": -1.05}}, {"state": "HCl", "formula": "HCl", "bonded_neighbours_Å": {"H1": "Cl2 1.28"}, "bader_charges_e": {"H1": 0.29, "Cl2": -0.29}}]}, "run_times": ["r²SCAN+rVV10 relaxation in our DFT code, with the learned potential PET-MAD choosing the steps, 5 runs (114 to 116 atoms): 102 to 193 s each on 16 vCPUs (AMD EPYC, Intel Xeon).", "r²SCAN+rVV10 single point in our DFT code, with a search for lower electronic states, 5 runs (114 to 116 atoms): 167 to 237 s each on 16 vCPUs (AMD EPYC, Intel Xeon).", "search for low forms with the learned potential PET-MAD and D3(BJ), 2 runs (114 to 116 atoms): 1,189 to 3,644 s each on 16 vCPUs (AMD EPYC).", "rev-vdW-DF2 single point in our DFT code, with a search for lower electronic states, 2 runs (114 to 116 atoms): 148 to 173 s each on 16 vCPUs (Intel Xeon, Intel Xeon 6975P-C).", "RPBE single point in our DFT code, with a search for lower electronic states, 2 runs (114 to 116 atoms): 128 to 152 s each on 16 vCPUs (AMD EPYC, Intel Xeon 6975P-C).", "HSE06-D3(BJ) single point in our DFT code, with a search for lower electronic states, 2 runs (114 to 116 atoms): 27 to 30 s each on one H100.", "ωB97M-V single point in our DFT code, with a search for lower electronic states, 2 runs (114 to 116 atoms): 77 to 81 s each on one H100.", "search for a molecule's low forms with the learned potential OrbMol-v2, 2 runs (2 to 4 atoms): 9 to 19 s each on 8 vCPUs (AMD EPYC).", "r²SCAN+rVV10 relaxation of a molecule in our DFT code, with the learned potential OrbMol-v2 choosing the steps, 2 runs (2 to 4 atoms): 13 to 25 s each on 16 vCPUs (AMD EPYC, Intel Xeon).", "r²SCAN+rVV10 single point of a molecule in our DFT code, with a search for lower electronic states, 2 runs (2 to 4 atoms): 37 to 81 s each on 8 vCPUs (AMD EPYC, Intel Xeon).", "rev-vdW-DF2 single point of a molecule in our DFT code, with a search for lower electronic states, 2 runs (2 to 4 atoms): 21 to 50 s each on 8 vCPUs (AMD EPYC, Intel Xeon).", "RPBE single point of a molecule in our DFT code, with a search for lower electronic states, 2 runs (2 to 4 atoms): 9 to 29 s each on 8 vCPUs (AMD EPYC, Intel Xeon).", "HSE06-D3(BJ) single point of a molecule in our DFT code, with a search for lower electronic states, 2 runs (2 to 4 atoms): 17 to 54 s each on 8 vCPUs (AMD EPYC, Intel Xeon).", "ωB97M-V single point of a molecule in our DFT code, with a search for lower electronic states, 2 runs (2 to 4 atoms): 60 to 191 s each on 8 vCPUs (AMD EPYC, Intel Xeon)."]}